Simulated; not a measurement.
{"formula": "Na3ScSb2S6", "space_group": "C2/m", "property": "refractive index and optical absorption", "method": {"name": "r²SCAN by independent particles, moved to HSE06's gap, without excitons, local fields, phonons or spin–orbit coupling", "program": "dft", "known_error": "In our tests on 54 crystals with direct gaps over 1.2 eV, it missed the refractive index measured below the gap by 3% on average, while Abbe numbers were about a quarter too high, and absorption near the edge was often only half the measured."}, "notes": ["If p, d or f levels of Sb form a band edge, spin–orbit coupling mixes them, which can brighten a weak or forbidden transition, though not one that parity forbids, and can shrink the spread between polarisations.", "The onsets share the error of HSE06's gap. In our tests on 150 semiconductors to which it gave 1 to 4 eV, HSE06 missed the measured gap by 0.3 eV on average, and was up to about 1 eV too narrow in ionic ones.", "Coordinates of k are in the reciprocal axes of the conventional cell.", "The remaining notes are on the crystal's structure and ground state.", "The gap in r²SCAN is typically 20 to 30% too narrow, by our tests."], "caution": "Some of these results are doubtful; see the notes after them.", "structure": {"cell": {"a": 6.78, "b": 11.752, "c": 6.981, "beta": 108.95}, "sites": [["Na", "2a", 0, 0, 0], ["Na", "4g", 0, 0.3286, 0], ["Sc", "2d", 0, 0.5, 0.5], ["Sb", "4h", 0, 0.1659, 0.5], ["S", "4i", 0.256, 0, 0.7251], ["S", "8j", 0.2348, 0.3406, 0.7252]], "relaxed_in": "r²SCAN", "starting_structure": "a calculated one from the Alexandria database"}, "values": {"refractive_index_at_long_wavelengths": 2.88, "electronic_permittivity": 8.28, "refractive_index_at_589_nm": 3.4, "refractive_index_at_589_nm_by_polarisation": {"perpendicular to the ab plane": 2.84, "along a": 3.64, "along b": 3.65}, "birefringence_at_long_wavelengths": 0.425, "birefringence_at_589_nm": 0.817, "abbe_number": null, "onset_of_direct_absorption_at_1_per_μm_eV": 2.5, "onset_above_band_gap_eV": 0.48, "onset_of_direct_absorption_at_10_per_μm_eV": 2.56, "direct_absorption_at_589_nm_per_μm": 0, "efficiency_of_an_ideal_solar_cell_0.5_μm_thick_by_direct_absorption_percent": 10.1}, "ground_state": {"method": "r²SCAN", "program": "dft", "energy_above_hull_meV_per_atom": 41, "magnetic_order": "none"}, "notes_on_the_results": {"notes": ["Every transition is moved up by 0.33 eV, which makes the least direct gap 2.22 eV, as in HSE06. The band gap in HSE06 is 2.02 eV, and without phonons nothing is absorbed between the two.", "The transition across r²SCAN's least direct gap, at a point near k = (0.03, 0, 0.15), is weak: its Kane energy 2|p|²/m is 0.01 eV, as a mean over polarisations. The first transition at that point whose mean Kane energy is 1 eV or more lies 0.76 eV higher.", "Some polarisation reaches 1 per μm at 2.48 eV, and at 2.62 eV all of them do, a spread of 0.13 eV. The first polarisation lies at 5° from a and the last perpendicular to the ab plane, 85° apart.", "Up to 9 eV, the mean ε₂, smoothed by 0.1 eV, has peaks of 13 at 2.8 eV and 16 at 4.6 eV.", "The mean index rises by 1.3482 from 656 to 486 nm, for an Abbe number of 1.8, which doesn't count, since the crystal absorbs at or near those wavelengths.", "Sunlight (AM1.5G) offers 14.1 mA/cm² above the band gap of 2.02 eV, of which a film 500 nm thick on a mirror, with no reflection at its front, absorbs 6.4 by direct transitions. With only the radiative loss of a perfect absorber with that gap, a film's efficiency would be 10.1%.", "Spin–orbit coupling, which is left out, narrows the least direct gap by 0.07 eV, and may move the onsets by as much."]}, "run_times": {"this_property": ["HSE06 single point with band energies (12 atoms, 36 k-points, bands at 5 k-points): 17 s on 16 vCPUs (Intel Xeon).", "r²SCAN single point with independent-particle optics (12 atoms, 4×4×4 k-mesh, 107 bands, k·p interpolation between the k-points): 99 s on 4 vCPUs (Intel Xeon).", "r²SCAN single point with independent-particle optics (12 atoms, 4×4×4 k-mesh, 1 k-point for the optics, 26 empty bands): 30 s on 4 vCPUs (Intel Xeon).", "Together these used 13 vCPU-minutes."]}}